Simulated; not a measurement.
{"material": "amorphous SiO₂/largely crystalline HfO₂ with an oxide layer of 50% In and 50% Nb, at 10.9×10¹⁴ cations/cm²", "family": "thinner and thicker dipole layers between amorphous silica and largely crystalline hafnia", "design": {"dopant": "Nb", "codopant": "In", "share": 50, "cations": 12}, "added_cations_1e14_per_cm2": {"In": 5.44, "Nb": 5.44}, "method": "Learned potentials made this structure. NEP89 quenched the two films, and PET-MAD relaxed them, and then, with every mass set to 25 u, melted the middle of the stack at 5000 K, held it at 3200 K for 4.5 ps, cooled it to 1400 K in 9 ps and then to 100 K, and relaxed it. r²SCAN at 500 eV (PAW, Γ point, dipole correction) then relaxed it for up to 12 steps, towards 0.12 eV/Å. Atoms tagged 0 stayed where the potentials put them, and those tagged 2 moved as one body. The undoped stacks' and crystalline oxides' values were calculated beforehand in the DFT code, with the same PAW files. A threshold shift is the vacuum step of a blank, which is the same stack with a layer of HfO₂, less this stack's. The blank's layer has as many cations as this one. What HSE06 adds to the blank is taken from a blank with eight. No cell was tested for whether bonds still join the silica to the hafnia.", "check_against_measurements": "At this dose the method failed its check. With La, Al and Y, mean shifts from the blank were 0.37 V off, where predicting no shift gives 0.29, though the three came out in the measured order. From the stack with no layer, which wasn't the check's zero, they were 0.20 V off. The measured values were interpolated or scaled from other doses, and the other elements and quantities are unchecked at this one. No measured shift was compared for In. No measured shift was compared for Nb.", "limits": "There is no silicon channel, gate metal or fixed charge, and the layer was put at the interface by hand. The potentials have no explicit long-range electrostatics. PET-MAD's energies favour large dipoles more than r²SCAN's do, so it probably exaggerates differences between layers. The slab's free faces can set its gap. The melt's height is fixed by an assumed volume for each oxide, which the added thickness mostly repeats.", "note": "This is one small glass. Its step scatters from glass to glass by 0.6 to 1.2 V, depending on the layer, so only the mean of many is a prediction. A state's shares are as the DFT code divides it among the atoms, and another division would give other shares.", "zero_of_the_shifts": "The blank only adds HfO₂ to HfO₂, which should shift nothing, yet its vacuum step lies 0.41 ± 0.05 V from that of the stack with no layer, for an unknown cause. So the zero of these shifts is unsure by about that much, and those from the blank were mostly more negative than the measured ones. This layer's mean shift is negative from the blank and positive from the stack with no layer, so the calculation doesn't show which way it moves a threshold.", "threshold_shift_of_all_cells_V": {"mean": -0.185, "standard_error": 0.071, "cells": 127, "mean_from_the_stack_with_no_layer": 0.226}, "r2SCAN": {"vacuum_step_hafnia_less_silica_eV": -1.01, "slab_gap_eV": 3.704, "highest_filled_state_shares": {"O": 0.95, "Si": 0.0, "Hf": 0.05, "In": 0.0, "Nb": 0.0}, "lowest_empty_state_shares": {"O": 0.48, "Si": 0.03, "Hf": 0.05, "In": 0.25, "Nb": 0.18}, "threshold_shift_V": -0.399, "largest_force_left_eV_per_angstrom": 0.098, "dopants": {"In": {"effective_coordination_number": 5.09, "oxygen_bond_angstrom": 2.127, "share_of_its_oxygens_on_Si": 0.39, "share_of_its_oxygens_on_Hf": 0.57}, "Nb": {"effective_coordination_number": 4.55, "oxygen_bond_angstrom": 1.909, "share_of_its_oxygens_on_Si": 0.19, "share_of_its_oxygens_on_Hf": 0.59}}, "Si_O_Si_bridges": 39, "oxygens_on_one_Si": 18, "O_O_bonds": 0}, "structure_from_the_learned_potentials": {"cell_angstrom": [10.5, 10.5, 31.0], "elements": "O O Si O O O O O O O Si O O O Si Si O O Si Si O O Si Si O O Si O Si Si O Si Si Si Si Si O Si Si O Si O Si O O O O O Si O O O O O O Si O O O O O O O Si O O Si O O O O O Hf O O Hf O O O O O Hf Hf Hf O Hf O O O O Hf O O O Hf O O Hf Hf O O O O O O O Hf O O O Hf Hf Hf O O O O O O O O Hf O O O Hf Hf Hf O Hf O Hf O O Hf O O O O Hf Hf Hf O O In In O O Nb O O O O O O In O O O O O O Nb O In O Nb O O Nb In O In O Nb O O Nb O O", "tags": "010111010010110100001001011111000111000000000101000011110111110111111000211212212211112222212211112211211212211121122121221121121222211211221221111111111111111111111111111111111111", "positions_angstrom": [[8.918, 8.432, 8.461], [3.642, 1.627, 11.609], [9.775, 1.052, 7.227], [8.144, 10.334, 10.135], [10.075, 8.564, 10.758], [5.786, 0.268, 11.094], [4.837, 8.443, 8.059], [2.482, 6.265, 15.823], [6.283, 1.078, 8.675], [0.777, 1.049, 6.64], [7.326, 7.92, 12.443], [5.702, 6.305, 5.631], [0.407, 0.774, 11.449], [4.655, 6.474, 10.03], [7.134, 6.383, 6.503], [0.483, 0.816, 13.088], [3.78, 4.45, 5.376], [2.109, 9.531, 5.515], [1.842, 8.138, 6.356], [5.511, 2.351, 8.029], [4.31, 2.821, 17.281], [2.535, 3.349, 7.329], [4.111, 5.93, 6.026], [8.582, 3.487, 10.515], [6.579, 3.515, 7.806], [0.838, 9.748, 13.34], [0.277, 1.662, 10.099], [5.547, 4.373, 11.195], [7.132, 4.558, 15.127], [8.667, 8.822, 9.996], [4.159, 5.885, 7.65], [8.142, 3.76, 7.528], [2.794, 3.078, 8.898], [1.374, 3.119, 14.632], [4.087, 5.104, 10.79], [2.179, 7.881, 15.917], [8.94, 2.442, 6.928], [2.239, 0.499, 6.213], [9.228, 8.556, 6.87], [8.087, 7.658, 6.101], [5.133, 6.892, 8.493], [8.111, 5.044, 6.503], [3.501, 2.99, 6.065], [4.367, 2.756, 9.098], [4.866, 2.257, 6.555], [10.086, 2.979, 10.74], [2.849, 6.98, 5.708], [8.166, 4.652, 11.544], [3.508, 9.333, 8.388], [3.264, 0.193, 7.494], [6.653, 6.576, 8.045], [2.259, 8.384, 7.925], [7.537, 7.995, 10.82], [3.526, 4.948, 12.37], [0.385, 6.985, 13.982], [4.175, 0.13, 11.282], [0.204, 7.961, 6.413], [2.894, 4.429, 9.889], [7.508, 2.282, 10.671], [6.564, 6.492, 12.577], [3.925, 9.701, 12.579], [1.677, 1.823, 13.622], [8.663, 4.085, 9.039], [6.925, 0.861, 10.152], [3.557, 9.885, 9.929], [0.61, 4.272, 13.853], [6.717, 4.949, 12.19], [1.71, 2.054, 9.467], [2.866, 8.371, 14.525], [9.102, 10.183, 6.618], [2.8, 1.732, 5.282], [9.939, 0.973, 8.847], [10.303, 7.929, 25.291], [5.008, 10.212, 22.045], [9.513, 2.86, 17.828], [6.802, 2.682, 25.293], [5.324, 7.519, 15.215], [1.555, 3.975, 25.665], [3.302, 1.206, 23.904], [6.85, 7.228, 20.846], [10.301, 9.181, 23.707], [3.302, 2.68, 25.291], [7.737, 9.85, 17.707], [10.064, 3.769, 21.538], [10.373, 9.924, 19.769], [1.014, 9.651, 18.091], [8.553, 1.536, 25.718], [3.302, 6.457, 23.906], [6.804, 6.456, 23.905], [8.551, 9.225, 25.665], [8.553, 5.344, 24.193], [8.547, 5.18, 22.101], [10.303, 6.459, 23.902], [1.551, 1.534, 25.716], [5.03, 2.264, 19.32], [7.315, 0.684, 16.205], [8.392, 3.863, 20.044], [6.47, 6.891, 16.762], [3.303, 7.93, 25.292], [5.052, 1.534, 25.717], [3.409, 2.706, 20.401], [5.924, 4.831, 16.214], [10.302, 1.208, 23.905], [7.299, 9.892, 19.649], [6.666, 2.31, 17.943], [5.053, 6.784, 25.717], [5.217, 6.195, 19.991], [6.802, 9.18, 23.709], [10.302, 3.931, 23.711], [5.088, 5.045, 21.969], [7.066, 3.462, 21.623], [6.649, 9.223, 21.35], [6.804, 7.929, 25.292], [6.081, 1.93, 20.951], [2.914, 3.717, 14.852], [5.048, 3.975, 25.666], [8.549, 3.976, 25.667], [1.98, 4.17, 17.957], [6.803, 1.207, 23.906], [8.551, 10.009, 22.019], [8.555, 6.784, 25.718], [5.052, 0.094, 24.192], [9.97, 7.624, 21.117], [3.17, 5.746, 20.236], [3.302, 3.93, 23.707], [3.277, 4.186, 21.601], [7.758, 3.895, 18.171], [1.551, 0.094, 24.19], [6.063, 8.652, 17.651], [5.052, 5.344, 24.193], [5.052, 9.224, 25.666], [8.551, 0.095, 24.192], [6.802, 3.929, 23.709], [5.882, 4.248, 19.601], [3.181, 9.401, 21.482], [1.55, 9.225, 25.663], [1.149, 7.626, 18.9], [8.678, 2.484, 22.141], [3.302, 9.179, 23.708], [10.302, 2.68, 25.293], [9.245, 1.678, 15.947], [1.552, 5.345, 24.193], [1.551, 6.784, 25.718], [9.669, 0.059, 17.185], [3.68, 4.778, 16.791], [2.048, 5.755, 13.631], [1.626, 1.078, 17.949], [4.751, 10.347, 15.522], [5.448, 1.511, 16.377], [9.707, 1.179, 14.042], [8.224, 8.165, 16.734], [10.445, 5.344, 20.015], [1.447, 4.912, 22.048], [1.435, 10.412, 22.07], [4.65, 8.228, 20.427], [8.574, 6.275, 20.249], [2.791, 8.79, 17.129], [4.944, 0.565, 18.176], [6.63, 4.183, 13.628], [0.632, 8.349, 16.267], [7.635, 5.952, 18.331], [1.919, 7.833, 21.655], [4.699, 9.014, 14.242], [1.811, 7.183, 11.932], [9.396, 7.521, 15.223], [4.777, 6.343, 18.031], [10.285, 9.418, 21.535], [0.618, 2.713, 20.173], [7.882, 6.0, 15.291], [0.912, 2.739, 18.327], [4.28, 9.136, 18.474], [5.257, 2.264, 14.724], [3.996, 2.862, 13.167], [8.052, 3.408, 15.814], [0.394, 8.166, 12.425], [0.629, 2.566, 15.953], [6.374, 8.966, 13.218], [1.355, 6.59, 20.34], [2.63, 9.813, 19.613], [8.81, 8.032, 13.14]]}, "structure_after_r2SCAN": {"cell_angstrom": [10.5, 10.5, 31.0], "elements": "O O Si O O O O O O O Si O O O Si Si O O Si Si O O Si Si O O Si O Si Si O Si Si Si Si Si O Si Si O Si O Si O O O O O Si O O O O O O Si O O O O O O O Si O O Si O O O O O Hf O O Hf O O O O O Hf Hf Hf O Hf O O O O Hf O O O Hf O O Hf Hf O O O O O O O Hf O O O Hf Hf Hf O O O O O O O O Hf O O O Hf Hf Hf O Hf O Hf O O Hf O O O O Hf Hf Hf O O In In O O Nb O O O O O O In O O O O O O Nb O In O Nb O O Nb In O In O Nb O O Nb O O", "tags": "010111010010110100001001011111000111000000000101000011110111110111111000211212212211112222212211112211211212211121122121221121121222211211221221111111111111111111111111111111111111", "positions_angstrom": [[8.918, 8.432, 8.461], [3.617, 1.552, 11.577], [9.775, 1.052, 7.227], [8.114, 10.268, 10.145], [9.974, 8.385, 10.706], [5.76, 0.216, 11.095], [4.837, 8.443, 8.059], [2.251, 5.74, 15.594], [6.283, 1.078, 8.675], [0.777, 1.049, 6.64], [7.208, 7.722, 12.326], [5.702, 6.305, 5.631], [0.436, 0.544, 11.302], [4.615, 6.504, 10.019], [7.134, 6.383, 6.503], [0.448, 0.361, 12.921], [3.78, 4.45, 5.376], [2.109, 9.531, 5.515], [1.842, 8.138, 6.356], [5.511, 2.351, 8.029], [4.171, 2.312, 16.999], [2.535, 3.349, 7.329], [4.111, 5.93, 6.026], [8.627, 3.399, 10.489], [6.579, 3.515, 7.806], [0.783, 9.287, 13.115], [0.32, 1.582, 10.082], [5.573, 4.317, 10.87], [6.925, 4.061, 14.857], [8.583, 8.746, 9.98], [4.159, 5.885, 7.65], [8.142, 3.76, 7.528], [2.794, 3.078, 8.898], [1.343, 2.61, 14.388], [4.09, 5.077, 10.693], [2.003, 7.354, 15.613], [8.94, 2.442, 6.928], [2.239, 0.499, 6.213], [9.228, 8.556, 6.87], [8.087, 7.658, 6.101], [5.133, 6.892, 8.493], [8.111, 5.044, 6.503], [3.501, 2.99, 6.065], [4.367, 2.756, 9.098], [4.866, 2.257, 6.555], [10.116, 2.878, 10.743], [2.849, 6.98, 5.708], [8.182, 4.532, 11.551], [3.508, 9.333, 8.388], [3.264, 0.193, 7.494], [6.653, 6.576, 8.045], [2.259, 8.384, 7.925], [7.411, 7.893, 10.711], [3.663, 4.827, 12.294], [0.125, 6.373, 13.654], [4.142, 0.06, 11.265], [0.204, 7.961, 6.413], [2.851, 4.447, 9.834], [7.532, 2.216, 10.661], [6.472, 6.282, 12.449], [3.812, 9.532, 12.464], [1.652, 1.221, 13.581], [8.663, 4.085, 9.039], [6.903, 0.811, 10.154], [3.528, 9.863, 9.906], [0.673, 3.703, 13.44], [6.652, 4.774, 11.99], [1.738, 2.024, 9.458], [2.69, 7.751, 14.178], [9.102, 10.183, 6.618], [2.8, 1.732, 5.282], [9.939, 0.973, 8.847], [9.971, 7.213, 24.929], [4.681, 9.566, 21.704], [9.28, 2.305, 17.486], [6.47, 1.965, 24.931], [5.187, 7.049, 14.925], [1.223, 3.258, 25.303], [2.97, 0.49, 23.542], [6.556, 6.582, 20.527], [9.969, 8.464, 23.345], [2.97, 1.964, 24.929], [7.609, 9.313, 17.464], [9.758, 3.084, 21.159], [10.039, 9.212, 19.367], [0.807, 9.105, 17.75], [8.221, 0.819, 25.355], [2.97, 5.741, 23.543], [6.472, 5.74, 23.543], [8.219, 8.508, 25.303], [8.221, 4.628, 23.83], [8.23, 4.5, 21.737], [9.971, 5.742, 23.539], [1.219, 0.817, 25.353], [4.72, 1.684, 19.008], [7.152, 0.102, 15.929], [8.116, 3.185, 19.697], [6.296, 6.394, 16.485], [2.971, 7.214, 24.93], [4.72, 0.818, 25.355], [3.082, 2.068, 20.064], [5.725, 4.332, 15.931], [9.97, 0.491, 23.543], [7.006, 9.285, 19.363], [6.485, 1.636, 17.708], [4.721, 6.068, 25.355], [4.92, 5.561, 19.716], [6.47, 8.463, 23.347], [9.97, 3.215, 23.349], [4.762, 4.379, 21.622], [6.771, 2.784, 21.275], [6.33, 8.571, 21.027], [6.472, 7.213, 24.93], [5.752, 1.284, 20.626], [2.861, 3.258, 14.67], [4.716, 3.258, 25.304], [8.217, 3.26, 25.305], [1.793, 3.628, 17.723], [6.471, 0.491, 23.543], [8.259, 9.294, 21.665], [8.223, 6.067, 25.355], [4.72, -0.623, 23.83], [9.699, 6.927, 20.725], [2.883, 5.12, 19.912], [2.97, 3.214, 23.345], [2.937, 3.539, 21.256], [7.506, 3.289, 17.839], [1.219, -0.622, 23.828], [5.89, 8.173, 17.313], [4.72, 4.628, 23.831], [4.72, 8.508, 25.303], [8.219, -0.621, 23.83], [6.47, 3.213, 23.347], [5.623, 3.652, 19.257], [2.866, 8.758, 21.131], [1.218, 8.508, 25.301], [0.922, 6.985, 18.497], [8.373, 1.796, 21.769], [2.97, 8.462, 23.346], [9.97, 1.964, 24.931], [9.063, 1.158, 15.628], [1.22, 4.628, 23.831], [1.219, 6.068, 25.355], [9.511, -0.458, 16.833], [3.486, 4.267, 16.575], [1.937, 5.327, 13.389], [1.422, 0.536, 17.604], [4.485, 9.835, 15.325], [5.293, 0.939, 16.145], [9.593, 0.699, 13.761], [8.099, 7.596, 16.551], [10.158, 4.681, 19.608], [1.109, 4.248, 21.688], [1.1, 9.749, 21.697], [4.37, 7.607, 20.107], [8.279, 5.62, 19.913], [2.608, 8.274, 16.8], [4.611, 0.01, 17.903], [6.34, 3.838, 13.323], [0.46, 7.857, 15.906], [7.426, 5.343, 17.992], [1.578, 7.208, 21.264], [4.501, 8.569, 14.009], [1.683, 6.733, 11.656], [9.221, 7.011, 14.97], [4.571, 5.84, 17.74], [9.991, 8.729, 21.158], [0.332, 2.052, 19.812], [7.716, 5.477, 15.01], [0.692, 2.19, 17.977], [4.088, 8.544, 18.169], [5.264, 1.766, 14.525], [4.208, 2.773, 13.062], [7.809, 2.857, 15.471], [0.301, 7.705, 12.249], [0.442, 2.184, 15.678], [6.214, 8.723, 13.087], [1.044, 5.943, 19.936], [2.347, 9.187, 19.268], [8.676, 7.786, 13.027]]}, "run_times": ["melt and quench of 2 cells with the learned potential PET-MAD, 64 runs (180 atoms): 2,372 to 5,645 s each on 4 vCPUs (AMD EPYC, Intel Xeon).", "r²SCAN relaxation, 128 runs (180 atoms): 135 to 1,018 s each on 16 vCPUs (AMD EPYC, Intel Xeon).", "HSE06 single point, 4 runs (180 atoms): 771 to 895 s each on 16 vCPUs (AMD EPYC)."]}